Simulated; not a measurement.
{"formula": "Sr2Au3", "space_group": "R-3m", "property": "plasma frequency and Fermi velocity", "method": {"name": "r²SCAN", "program": "The DFT code and BoltzTraP2 26.3.1", "known_error": "In our tests on 28 metals, its plasma frequencies missed the measured ones by 13% in the median and were mostly too high, most of all in the magnets Fe and FeSn, at 1.7 and 2.6 times the measured."}, "notes": ["BoltzTraP2 interpolated the bands from 1175 irreducible k-points. The sums over the Fermi surface are at 300 K, without spin–orbit coupling. The plasma frequency is Drude's, unscreened. All electrons are taken to have one mean free path λ, which isn't calculated. Correlations that make electrons heavier are left out."], "structure": {"cell": {"a": 4.725, "c": 21.955}, "sites": [["Sr", "6c", 0, 0, 0.4124], ["Au", "3a", 0, 0, 0], ["Au", "6c", 0, 0, 0.162]], "relaxed_in": "r²SCAN", "starting_structure": "a calculated one from the Alexandria database"}, "values": {"plasma_frequency_eV": 3.85, "rms_fermi_velocity_1e5_m_per_s": 5.79, "resistivity_times_mean_free_path_1e-16_ohm_m2": 21.2, "lowest_plasma_frequency_eV": 3.83, "highest_plasma_frequency_eV": 3.88, "resistivity_times_mean_free_path_along_best_axis_1e-16_ohm_m2": 20.3, "resistivity_times_mean_free_path_along_worst_axis_1e-16_ohm_m2": 23.4}, "ground_state": {"method": "r²SCAN", "program": "dft", "energy_above_hull_meV_per_atom": 51, "magnetic_order": "none"}, "notes_on_the_results": {"notes": ["The plasma frequency is 3.83 eV in the ab plane and 3.88 along c, with a root mean square of 3.85. On their own k-mesh, these sums have 0.48 states per eV and atom at the Fermi level.", "The resistivity times λ is 20.3 × 10⁻¹⁶ Ω m² in the ab plane and 23.4 along c, with a harmonic mean of 21.2.", "The remaining notes are on the crystal's structure and ground state.", "Another structure of this formula, one from Alexandria in space group Cmcm, lies 41 meV per atom below the crystal."]}, "run_times": {"this_property": ["r²SCAN single point with band energies, 2 runs (5 atoms, 338 k-points): 15 s (bands at 58 k-points) and 24 s (bands at 168 k-points) on 4 vCPUs (Intel Xeon).", "r²SCAN single point with band energies, 5 runs (5 atoms, 338 k-points): from 7 s (bands at 396 k-points) to 23 s (bands at 1,175 k-points) on 16 vCPUs, summing to 64 s.", "BoltzTraP2, band interpolation and Boltzmann transport, 4 runs (5 atoms, 3 bands): from 7 s (58 irreducible k-points) to 13 s (1,175 irreducible k-points) on 4 vCPUs (Intel Xeon), summing to 38 s.", "Together these used 22 vCPU-minutes."]}}